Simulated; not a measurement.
{"formula": "KTl2IrBr8", "space_group": "P2/m", "property": "orbital make-up of the electronic states", "method": {"name": "r²SCAN+rVV10, with Löwdin's projections of the states", "program": "our DFT code", "known_error": "In our tests on 61 crystals, our DFT code and VASP agreed within 0.05 eV on a centre and 1 point on a share nine times in ten, but another choice of orbitals often changes a share by 10 to 60% of itself, and typically moves a centre by 0.1 eV, or by 0.3 for an early metal's d and 0.7 for a metal's p."}, "notes": ["Our DFT code projects the states on free atoms' orbitals, made orthogonal by Löwdin's method, and our own script averages over energy, so counts and shares are approximate.", "A shell's centre is the mean energy of the middle 80% of its filled states, over all its element's atoms, and its marks are the means around their 10% and 90% points. Its count includes its share of the bonds, so a formally empty shell has one too.", "Energies are from the Fermi level, and states are counted down to −12 eV, or −17 for K 3p, Tl 6s, Tl 6p and Br 4p. A shell may have gaps between its marks, so its centre is a mean and needn't be a level. Weight in a distant band can pull a mark far out, and the centre too.", "Densities of states are of both spins, and are converged to about 5%, except beside narrow peaks and in dips. Those at the Fermi level are averaged over about 0.1 eV, so beside a steep edge they take in its tail.", "The empty d shell of K isn't projected on, though those of Ca, Sr and Ba are. So the other atoms' figures take in part of that weight, and can read up to about a fifth higher than they would beside one of those three.", "The rest of the states lies in shells that aren't named, such as most elements' outer s, or in no orbital, as between the atoms. Most metals' empty p shells aren't projected on, so their neighbours' counts and shares take in part of that weight.", "These states are calculated without spin–orbit coupling, which would split Br 4p, Ir 5d and Tl 6p."], "caution": "The crystal's structure or ground state is in some doubt; see the notes after the results.", "structure": {"cell": {"a": 6.127, "b": 9.093, "c": 7.239, "beta": 111.75}, "sites": [["K", "1a", 0, 0, 0], ["Tl", "2k", 0, 0.2495, 0.5], ["Ir", "1b", 0, 0.5, 0], ["Br", "2m", 0.3062, 0, 0.706], ["Br", "2n", 0.2444, 0.5, 0.7959], ["Br", "4o", 0.2568, 0.307, 0.2185]], "relaxed_in": "r²SCAN+rVV10", "starting_structure": "a calculated one from the Alexandria database"}, "values": {"filled_shells": {"K 3p": {"electrons_per_atom": 6.0, "centre_eV": -13.16, "lower_mark_eV": -13.2, "upper_mark_eV": -13.1}, "Tl 6s": {"electrons_per_atom": 1.7, "centre_eV": -4.6, "lower_mark_eV": -6.3, "upper_mark_eV": -0.2}, "Tl 6p": {"electrons_per_atom": 1.1, "centre_eV": null, "lower_mark_eV": null, "upper_mark_eV": -1.7}, "Ir 5d": {"electrons_per_atom": 7.5, "centre_eV": -3.08, "lower_mark_eV": -5.1, "upper_mark_eV": -0.8}, "Br 4p": {"electrons_per_atom": 5.3, "centre_eV": -2.76, "lower_mark_eV": -5.1, "upper_mark_eV": -1.3}}, "states_at_the_fermi_level_per_eV_per_atom": 0.51, "mean_states_per_eV_per_atom_in_ranges_from_the_fermi_level": {"−1.5 to 0 eV": 0.5, "−0.3 to 0 eV": 0.52, "0 to 0.3 eV": 0.47, "0 to 1.5 eV": 0.11}, "shares_at_the_fermi_level_percent": {"Br 4p": 58, "Tl 6s": 28, "Ir 5d": 12, "the rest": 1}, "states_at_the_fermi_level_per_eV_per_atom_of_its_element": {"Tl 6s": 0.86, "Tl 6p": 0.011, "Ir 5d": 0.75, "Br 4p": 0.44}}, "ground_state": {"method": "r²SCAN+rVV10", "program": "our DFT code", "energy_above_hull_meV_per_atom": 68, "magnetic_order": "none"}, "notes_on_the_results": {"notes": ["Part of Tl 6p lies far down, among the s bands, which pull its lower mark down to −15.3 eV, and can pull its centre too, which comes out at −5.66 eV, so neither is given as a value.", "Within 1.5 eV of the Fermi level the density of states, per eV and atom and averaged over about 0.1 eV, is highest (1.45) at the lower end of that range. Unaveraged, it is under 0.002, as in a gap or a very light band, from about +0.48 to +1.68 eV.", "The remaining notes are on the crystal's structure and ground state.", "The crystal's strongest bonds, judged by their lengths, formed layers before its relaxation, and now form a three-dimensional network.", "In our runs, under 1% of the halogen-rich crystals that began from a measured structure were metals without moments. So the real crystal may distort, split its valences or take moments, and have a gap, though HSE06 seldom opened one in such a metal's own structure."]}, "run_times": {"this_property": ["Our DFT code, r²SCAN+rVV10 single point with density of states (12 atoms, 144 k-points, 960-point k-mesh for the density of states): 29 s on 16 vCPUs (AMD EPYC)."]}}